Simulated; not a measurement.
{"formula": "V2Co2GaSb", "space_group": "I-42d", "property": "orbital make-up of the electronic states", "method": {"name": "r²SCAN, with Löwdin's projections of the states", "program": "our DFT code", "known_error": "In our tests on 61 crystals, our DFT code and VASP agreed within 0.05 eV on a centre and 1 point on a share nine times in ten, but another choice of orbitals often changes a share by 10 to 60% of itself, and typically moves a centre by 0.1 eV, or by 0.3 for an early metal's d and 0.7 for a metal's p."}, "notes": ["Our DFT code projects the states on free atoms' orbitals, made orthogonal by Löwdin's method, and our own script averages over energy, so counts and shares are approximate.", "A shell's centre is the mean energy of the middle 80% of its filled states, over all its element's atoms, and its marks are the means around their 10% and 90% points. Its count includes its share of the bonds, so a formally empty shell has one too.", "Energies are from the valence-band top, and states are counted down to −12 eV, or −17 for V 3d, Ga 4s, Ga 4p, Sb 5s and Sb 5p. A shell may have gaps between its marks, so its centre is a mean and needn't be a level. Weight in a distant band can pull a mark far out, and the centre too.", "The shares of the highest filled and the lowest empty state are means over any states that are degenerate with them. Those within 0.3 eV can differ, since a flatter band nearby can outweigh that state.", "The rest of the states lies in shells that aren't named, such as most elements' outer s, or in no orbital, as between the atoms. Most metals' empty p shells aren't projected on, so their neighbours' counts and shares take in part of that weight.", "These states are calculated without spin–orbit coupling, which would split Sb 5p.", "The remaining notes are on the crystal's structure and ground state.", "r²SCAN puts the magnetic metals Cr, Fe and Co too low in energy beside many of their compounds, so one that has been made can seem unstable, most of all where that element is among its competing phases.", "In an intermetallic compound, boride, carbide or silicide of a transition metal, the gap in r²SCAN can be too wide as well as too narrow."], "values": {"filled_shells": {"V 3d": {"electrons_per_atom": 3.9, "centre_eV": -1.41, "lower_mark_eV": -3.9, "upper_mark_eV": -0.3}, "Co 3d": {"electrons_per_atom": 8.0, "centre_eV": -1.68, "lower_mark_eV": -3.2, "upper_mark_eV": -0.6}, "Ga 4s": {"electrons_per_atom": 1.3, "centre_eV": -6.45, "lower_mark_eV": -7.5, "upper_mark_eV": -3.4}, "Ga 4p": {"electrons_per_atom": 2.6, "centre_eV": -2.21, "lower_mark_eV": -5.1, "upper_mark_eV": -0.3}, "Sb 5s": {"electrons_per_atom": 1.5, "centre_eV": -10.18, "lower_mark_eV": -11.1, "upper_mark_eV": -5.9}, "Sb 5p": {"electrons_per_atom": 3.7, "centre_eV": -3.71, "lower_mark_eV": -5.4, "upper_mark_eV": -0.8}}, "shares_within_0.3_eV_of_the_valence_band_top_percent": {"V 3d": 46, "Co 3d": 31, "Ga 4p": 14, "Sb 5p": 3, "the rest": 5}, "shares_within_0.3_eV_of_the_conduction_band_bottom_percent": {"V 3d": 89, "Co 3d": 6, "Sb 5p": 2, "Ga 4p": 1, "the rest": 2}, "shares_of_the_highest_filled_state_percent": {"Co 3d": 41, "Ga 4p": 35, "V 3d": 13, "Sb 5p": 8, "the rest": 4}, "shares_of_the_lowest_empty_state_percent": {"V 3d": 97, "Co 3d": 1, "the rest": 2}}, "structure": {"cell": {"a": 5.632, "c": 11.236}, "sites": [["V", "8c", 0, 0, 0.2418], ["Co", "8d", 0.2421, 0.25, 0.125], ["Ga", "4a", 0, 0, 0], ["Sb", "4b", 0, 0, 0.5]], "relaxed_in": "r²SCAN", "starting_structure": "a calculated one from the Open Quantum Materials Database"}, "ground_state": {"method": "r²SCAN", "program": "our DFT code", "energy_above_hull_meV_per_atom": 82, "magnetic_order": "none"}, "run_times": {"this_property": ["Our DFT code, r²SCAN single point with density of states (12 atoms, 6×6×6 k-mesh, 11×11×11 k-mesh for the density of states): 65 s on 16 vCPUs (Intel Xeon)."]}}